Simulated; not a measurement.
{"formula": "LiPaBr5", "space_group": "C2/c", "property": "Bader charges", "method": {"name": "r²SCAN+rVV10, with Bader's analysis of the density", "program": "our DFT code", "known_error": "In our tests on over 100 crystals, our DFT code's and VASP's mean charges of an element differed by 0.01 e in the median, and by about 0.3 e at most, in perchlorates, where our DFT code's match a calculation with all the electrons."}, "notes": ["A Bader charge is not an oxidation state: in a salt it's usually smaller, and in an alloy it also counts how the atoms share the space.", "Our own script averages the atoms' charges, and gives any maximum of the density on a bond between two like atoms of a non-metal or metalloid to those atoms.", "The values leave out spin–orbit coupling.", "The remaining notes are on the crystal's structure and ground state.", "Few compounds of Pa have been made, so a missing competing phase is likelier than usual.", "A partly filled 5f shell has several states in r²SCAN, and a calculation can end in one that is up to 0.1 eV per atom above the lowest, with another gap and another ranking of the magnetic orders.", "r²SCAN puts the filled 5f levels of protactinium too high and the empty ones too low, so the real gap may be much wider than r²SCAN's, as it was by 1.5 to 2 eV in our tests of three dioxides.", "With spin–orbit coupling a gap in r²SCAN+rVV10 is usually too narrow, so it needn't be nearer the real one than the gap without.", "r²SCAN+rVV10 can choose the wrong magnetic order, or give one to a crystal that really has none."], "caution": "The crystal's structure or ground state is in some doubt; see the notes after the results.", "values": {"mean_charges_e": {"Li": 0.9, "Pa": 2.33, "Br": -0.65}, "mean_basin_volumes_Å3": {"Li": 4.0, "Pa": 20.9, "Br": 42.3}}, "structure": {"cell": {"a": 10.777, "b": 9.48, "c": 10.776, "beta": 117.74}, "sites": [["Li", "4e", 0, 0.1416, 0.25], ["Pa", "4c", 0.25, 0.25, 0], ["Br", "4e", 0, 0.6734, 0.25], ["Br", "8f", 0.1153, 0.3163, 0.1567], ["Br", "8f", 0.1713, 0.0309, 0.4786]], "relaxed_in": "r²SCAN+rVV10", "starting_structure": "a calculated one from the Alexandria database"}, "ground_state": {"method": "r²SCAN+rVV10", "program": "our DFT code", "energy_above_hull_meV_per_atom": 70, "magnetic_order": "antiferromagnetic"}, "notes_on_the_results": {"notes": ["The basins leave out 3% of the cell, where the density is under 0.001 electrons per bohr³.", "The remaining notes are on the crystal's structure and ground state.", "The ground state's moments on protactinium are the spins alone, without the orbital moments that spin–orbit coupling brings. The real moments on protactinium, and their order, may be quite different, or they may vanish."]}, "run_times": {"this_property": ["Our DFT code, r²SCAN+rVV10 single point with Bader charges (14 atoms, 98 k-points, spin-polarised): 2.4 min on 16 vCPUs (Intel Xeon)."]}}